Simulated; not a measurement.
{"formula": "Ca2PdPt3Al4", "space_group": "P-4m2", "property": "plasma frequency and Fermi velocity", "method": {"name": "r²SCAN", "program": "The DFT code and BoltzTraP2 26.3.1", "known_error": "In our tests on 28 metals, its plasma frequencies missed the measured ones by 13% in the median and were mostly too high, most of all in the magnets Fe and FeSn, at 1.7 and 2.6 times the measured."}, "notes": ["BoltzTraP2 interpolated the bands from 276 irreducible k-points. The sums over the Fermi surface are at 300 K, without spin–orbit coupling. The plasma frequency is Drude's, unscreened. All electrons are taken to have one mean free path λ, which isn't calculated. Correlations that make electrons heavier are left out."], "values": {"plasma_frequency_eV": 4.54, "rms_fermi_velocity_1e5_m_per_s": 5.83, "resistivity_times_mean_free_path_1e-16_ohm_m2": 14.9, "lowest_plasma_frequency_eV": 3.72, "highest_plasma_frequency_eV": 4.9, "resistivity_times_mean_free_path_along_best_axis_1e-16_ohm_m2": 12.4, "resistivity_times_mean_free_path_along_worst_axis_1e-16_ohm_m2": 25.2}, "structure": {"cell": {"a": 4.299, "c": 10.117}, "sites": [["Ca", "2g", 0, 0.5, 0.246], ["Pd", "1a", 0, 0, 0], ["Pt", "1b", 0.5, 0.5, 0], ["Pt", "2g", 0, 0.5, 0.6324], ["Al", "1c", 0.5, 0.5, 0.5], ["Al", "1d", 0, 0, 0.5], ["Al", "2g", 0, 0.5, 0.8762]], "relaxed_in": "r²SCAN", "starting_structure": "a calculated one from the Alexandria database"}, "ground_state": {"method": "r²SCAN", "program": "dft", "energy_above_hull_meV_per_atom": 0, "magnetic_order": "none"}, "notes_on_the_results": {"notes": ["The plasma frequency is 4.90 eV in the ab plane and 3.72 along c, with a root mean square of 4.54. On their own k-mesh, these sums have 0.43 states per eV and atom at the Fermi level.", "The resistivity times λ is 12.4 × 10⁻¹⁶ Ω m² in the ab plane and 25.2 along c, with a harmonic mean of 14.9."]}, "run_times": {"this_property": ["r²SCAN single point with band energies (10 atoms, 256 k-points, bands at 50 k-points): 28 s on 4 vCPUs (AMD EPYC).", "r²SCAN single point with band energies, 4 runs (10 atoms, 256 k-points): from 18 s (bands at 320 k-points) to 25 s (bands at 126 k-points) on 16 vCPUs (AMD EPYC), summing to 86 s.", "BoltzTraP2, band interpolation and Boltzmann transport, 3 runs (10 atoms, 10 bands): from 7 s (50 irreducible k-points) to 8 s (276 irreducible k-points) on 4 vCPUs (AMD EPYC), summing to 22 s.", "Together these used 26 vCPU-minutes."]}}